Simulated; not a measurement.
{"formula": "VMoS4", "space_group": "P-6m2", "property": "optical response and colour of a metal", "method": {"name": "r²SCAN+rVV10", "program": "dft", "known_error": "In our tests on 21 metals, its reflectance near 633 nm missed the measured one by 4 percentage points in the median, but by 19 to 28 in copper, TiN and AuAl₂, and in an earlier test by 38 in VN."}, "notes": ["The spectrum is that of independent particles, without local fields or spin–orbit coupling. The free electrons' damping isn't calculated, but taken as 0.1 eV. The transitions between bands are smeared by 0.1 eV, and their lifetimes, which would smooth peaks and dips, are left out.", "A reflectance is a flat surface's at normal incidence, and the colour is that of its mirror reflection in daylight. They and ε are means over polarisations. The film is free-standing and has that mean ε, and the sunlight is AM1.5G. The sphere is far smaller than the wavelength, and a value for a range is a mean over photon energy.", "These are the figures of the magnetic order that is given, and can change much with that order. The plasma energy and colour can be far off if the moments are false. Local fields would change ε most for light polarised perpendicular to its layers.", "The remaining notes are on the crystal's structure and ground state.", "r²SCAN+rVV10 can give a metal moments that are too large, or that the real one lacks, and can choose the wrong order."], "caution": "Some of these results are doubtful; see the notes after them.", "values": {"unscreened_plasma_energy_of_free_electrons_eV": null, "polarisation_of_plasmon_and_onset": "none, as they are those of the mean ε", "lowest_plasmon_eV": null, "interband_onset_eV": 0.77, "reflectance_percent": {"450 nm": 41, "550 nm": 40, "633 nm": 38, "650 nm": 38}, "permittivity_at_633_nm": {"ε1": 16, "ε2": 7.4}, "interband_ε2": {"0.5 eV": 0.14, "0.75 eV": 0.74, "1 eV": 2.2, "1.25 eV": 2.4, "1.5 eV": 3.9, "2 eV": 7.7, "3 eV": 17, "5 eV": 12}, "colour_CIELAB": {"L*": 69, "a*": 1, "b*": -2, "C*": 2}, "sunlight_absorbed_by_an_opaque_piece_percent": 63, "daylight_through_a_10_nm_film_percent": 34, "width_of_hyperbolic_range_eV": 0.0, "absorption_of_a_small_sphere_in_water_um2_per_um3": {"400 to 700 nm": 5.8, "700 to 1350 nm": 1.2}, "mean_interband_ε2_from_800_to_2500_nm": 1.9}, "structure": {"cell": {"a": 3.174, "c": 12.288}, "sites": [["V", "1a", 0, 0, 0], ["Mo", "1d", "1/3", "2/3", 0.5], ["S", "2g", 0, 0, 0.3735], ["S", "2h", "1/3", "2/3", 0.1204]], "relaxed_in": "r²SCAN+rVV10", "starting_structure": "a calculated one from the Open Quantum Materials Database"}, "ground_state": {"method": "r²SCAN+rVV10", "program": "dft", "energy_above_hull_meV_per_atom": 7, "magnetic_order": "ferromagnetic", "kind_of_order_is_decided_in_this_method": false}, "notes_on_the_results": {"notes": ["In this method it is a semimetal, whose few free carriers depend on how the Fermi level is smeared. Their plasma energy comes out about 0.6 eV (0.7 across c and 0.3 along c), which is too rough to count as a value, and the plasmon gets none either.", "Up to 8 eV, the mean ε₂ of the transitions between bands has local peaks of 17 at 3.0 eV and 15 at 4.0 eV. It first reaches 1 at 0.77 eV.", "At 633 nm, by axis, ε is 20 + 10i across c and 10 + 1.6i along c. Depending on the polarisation, it reflects 43% across c and 27% along c, a contrast of 16 points.", "Between 0.5 and 5 eV, a small sphere of it in water absorbs with its most prominent peak at 3.32 eV, where its cross-section for each volume is 17 μm² per μm³ and ε is 4.0 + 13i for the polarisation that absorbs most. By 5 eV that cross-section has risen further, to 38. The sphere's plasmon needs ε₁ near −3.5 and a small ε₂.", "From 4.66 eV to 5.88 eV, ε₁ is negative for one polarisation and positive for another, and that is the widest of several such stretches. But to count as hyperbolic it has to be larger in size than ε₂ in both, and no such range is 0.05 eV wide. Within that stretch it comes nearest at 5.57 eV, where ε is −3.2 + 9.9i across c and 4.2 + 13i along c.", "The remaining notes are on the crystal's structure and ground state.", "The magnetic order is undecided, since the lowest states are too close to rank with confidence.", "The ground state's bands, in r²SCAN+rVV10, touch or overlap only slightly, and that functional can close a real gap."]}, "run_times": {"this_property": ["r²SCAN+rVV10 single point with independent-particle optics (6 atoms, 1,024 k-points, 68 bands, k·p interpolation between the k-points, spin-polarised): 64 s on 4 vCPUs (AMD EPYC)."]}}